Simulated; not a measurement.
{"formula": "NaCa5O6", "space_group": "C2/m", "property": "magnetic ground state among collinear orders", "method": {"name": "r²SCAN", "program": "dft", "known_error": "On oxides and halides that come out as metals without a U in our tests, it told rightly whether a magnet has a net moment or is an antiferromagnet in 25 of 44, and gave moments to 32 of 38 that have no magnetic order. Its competing phases and elements may have used any of our builds. Put on one zero, their energies agreed within 0.13 meV per atom in nine of ten, but about one magnetic run in fifty ended in another state."}, "notes": ["The moments are spins alone, and a site's is that within a sphere whose radius is about 0.4 of its atom's shortest bond.", "A label such as O1 counts that element's sites, in the structure's order.", "r²SCAN can give a metal moments that are too large, or that the real one lacks, and can choose the wrong order."], "caution": "Some of these results are doubtful; see the notes after them.", "structure": {"cell": {"a": 5.873, "b": 10.175, "c": 5.863, "beta": 109.49}, "sites": [["Na", "2a", 0, 0, 0], ["Ca", "2d", 0, 0.5, 0.5], ["Ca", "4g", 0, 0.3331, 0], ["Ca", "4h", 0, 0.163, 0.5], ["O", "4i", 0.2594, 0, 0.7434], ["O", "8j", 0.2416, 0.3272, 0.7433]], "relaxed_in": "r²SCAN", "starting_structure": "a calculated one from the Alexandria database"}, "values": {"magnetic_order": "ferromagnetic", "kind_of_order_is_decided_in_this_method": false, "net_moment_μB_per_formula_unit": 0.99, "magnetisation_T": 0.07, "site_moments_μB": {"O1": 0.15, "O2": 0.18}, "spin_polarisation_at_fermi_level_percent": -91, "list_of_orders": [{"order": "parallel spins", "energy_meV_per_magnetic_atom": 0}, {"order": "no moments", "energy_meV_per_magnetic_atom": 3.3}]}, "ground_state": {"method": "r²SCAN", "program": "dft", "energy_above_hull_meV_per_atom": 70}, "notes_on_the_results": {"notes": ["By their coarse meshes of k-points, the list's energies can be several meV off.", "The polarisation is averaged over about 0.1 eV, and is negative since it favours the minority spin.", "The magnetic order is undecided, since the lowest states are too close to rank with confidence. One of them has no moments, and the values are for another.", "This is the lowest state found from 27 collinear starts. The list's distances and energies, per O, are from rougher runs with fewer k-points, on the structure relaxed from parallel spins. With the full k-points, and relaxed only where that promised a gain, the best other state lies 3.3 meV per O higher.", "The ground state's Fermi level lies about 0.3 eV below a gap of about 4.7 eV, with 1 hole between them for every 12 atoms. The majority spin has a gap of 5.10 eV, with the Fermi level within 0.05 eV of its lower edge. The crystal's carriers and moments are those of holes in its anions' p bands. A functional without exact exchange spreads such holes too far, and so can a hybrid on the same symmetric structure. A real crystal would probably trap them, on single anions or in bonds between two, and not be a magnetic metal."]}}